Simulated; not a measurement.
{"series": "On HfF₄(100) with one added HfF₄ unit, one Hf atom takes one H after another", "what_changes": "their number", "about": "These values are gathered from the members' own records, and the series may have further members that aren't given here. A pair of members is compared in the methods that have both. The methods disagree on it if two put it in opposite orders, each by more than any stated margin, and it's otherwise too close to tell if one is within that margin. Signs are counted likewise. A percentage is null where the mean size is within the margin. Agreement between methods doesn't show that they're right.", "quantities": [{"quantity": "the energy to take up the last ligand from its acid, in eV", "methods_and_checks": ["A model of a step in thermal atomic layer etching. Materials and reagents are varied systematically, so this pair needn't be a known or workable etch. Each value is the energy of its equation's right side less the left, so a large positive one is a very unfavourable step. What isn't in square brackets is a gas. Each gas is the one written molecule, though some would condense or form dimers, as those of Al and Ga do strongly. Plane-wave PAW DFT, with no zero-point terms. Learned potentials proposed the structures, r²SCAN+rVV10 converged them, and any other method is a single point on those. RPBE has no dispersion term, so can put a state that dispersion binds, as it does a large adsorbed molecule, far too high. This sort missed our check against the temperatures at which chlorosilanes and TiCl₄ begin to etch fluoride powders, which tests only an order. Over 17 cases, the energy of an atom's whole removal from one flat face in r²SCAN+rVV10 put 28 of 38 like pairs (74%) in the measured order, where the mark was 75% and chance gives 50%. Those cases rest on seven slabs, and no other ligand or sort of surface was tested. With two or more ligands on the atom, one search alone can miss a far lower form. "], "members": [{"member": "1", "note": "[surface] + H₂ → [Hf with 1 H] + HF. It starts from a rebuilt surface, 0.09 eV below the prepared one in r²SCAN+rVV10, in which the Hf atom has 6 F as neighbours. HSE06-D3(BJ), rev-vdW-DF2 and above all RPBE put the prepared surface below the rebuilt one, which shifts their values wherever only one side is rebuilt. With 1 H, 1 H lies under the surface, and no way there was calculated. So that state's energy isn't that of binding on top.", "r²SCAN+rVV10": 2.1, "HSE06-D3(BJ)": 1.79, "rev-vdW-DF2": 1.94, "ωB97M-V": 2.06}, {"member": "2", "note": "[Hf with 1 H] + H₂ → [Hf with 2 H] + HF. It starts from a rebuilt surface, 0.09 eV below the prepared one in r²SCAN+rVV10, in which the Hf atom has 6 F as neighbours. HSE06-D3(BJ), rev-vdW-DF2 and above all RPBE put the prepared surface below the rebuilt one, which shifts their values wherever only one side is rebuilt. With 1 H, 1 H lies under the surface, and no way there was calculated. So that state's energy isn't that of binding on top. With 2 H, a form with a ligand on a neighbouring atom may lie lower. With 2 H, the Hf atom has moved 2.8 Å from its place in the rebuilt surface.", "r²SCAN+rVV10": 2.05, "HSE06-D3(BJ)": 1.69, "rev-vdW-DF2": 1.8, "RPBE": 1.3, "ωB97M-V": 1.98}, {"member": "3", "note": "[Hf with 2 H] + H₂ → [Hf with 3 H] + HF. It starts from a rebuilt surface, 0.09 eV below the prepared one in r²SCAN+rVV10, in which the Hf atom has 6 F as neighbours. HSE06-D3(BJ), rev-vdW-DF2 and above all RPBE put the prepared surface below the rebuilt one, which shifts their values wherever only one side is rebuilt. With 2 H, a form with a ligand on a neighbouring atom may lie lower. With 2 H, the Hf atom has moved 2.8 Å from its place in the rebuilt surface. With 3 H, a form with a ligand on a neighbouring atom may lie lower. With 3 H, 1 H lies under the surface, and no way there was calculated. So that state's energy isn't that of binding on top. With 3 H, the Hf atom has moved 2.8 Å from its place in the rebuilt surface.", "r²SCAN+rVV10": 1.79, "rev-vdW-DF2": 1.57, "RPBE": 1.18, "ωB97M-V": 1.69}, {"member": "4", "note": "[Hf with 3 H] + H₂ → [Hf with 4 H] + HF. It starts from a rebuilt surface, 0.09 eV below the prepared one in r²SCAN+rVV10, in which the Hf atom has 6 F as neighbours. HSE06-D3(BJ), rev-vdW-DF2 and above all RPBE put the prepared surface below the rebuilt one, which shifts their values wherever only one side is rebuilt. With 3 H, a form with a ligand on a neighbouring atom may lie lower. With 3 H, 1 H lies under the surface, and no way there was calculated. So that state's energy isn't that of binding on top. With 3 H, the Hf atom has moved 2.8 Å from its place in the rebuilt surface. With 4 H, a form with a ligand on a neighbouring atom may lie lower. With 4 H, 1 H lies under the surface, and no way there was calculated. So that state's energy isn't that of binding on top. With 4 H, the Hf atom has moved 2.8 Å from its place in the rebuilt surface.", "r²SCAN+rVV10": 1.94, "HSE06-D3(BJ)": 1.63, "rev-vdW-DF2": 1.76, "RPBE": 1.48, "ωB97M-V": 1.84}]}, {"quantity": "the energy for the atom to leave with its ligands, in eV", "methods_and_checks": ["A model of a step in thermal atomic layer etching. Materials and reagents are varied systematically, so this pair needn't be a known or workable etch. Each value is the energy of its equation's right side less the left, so a large positive one is a very unfavourable step. What isn't in square brackets is a gas. Each gas is the one written molecule, though some would condense or form dimers, as those of Al and Ga do strongly. Plane-wave PAW DFT, with no zero-point terms. Learned potentials proposed the structures, r²SCAN+rVV10 converged them, and any other method is a single point on those. RPBE has no dispersion term, so can put a state that dispersion binds, as it does a large adsorbed molecule, far too high. This sort missed our check against the temperatures at which chlorosilanes and TiCl₄ begin to etch fluoride powders, which tests only an order. Over 17 cases, the energy of an atom's whole removal from one flat face in r²SCAN+rVV10 put 28 of 38 like pairs (74%) in the measured order, where the mark was 75% and chance gives 50%. Those cases rest on seven slabs, and no other ligand or sort of surface was tested. With two or more ligands on the atom, one search alone can miss a far lower form. "], "members": [{"member": "1", "note": "[Hf with 1 H] → [vacancy] + HfHF₃. It starts from a rebuilt surface, 0.09 eV below the prepared one in r²SCAN+rVV10, in which the Hf atom has 6 F as neighbours. HSE06-D3(BJ), rev-vdW-DF2 and above all RPBE put the prepared surface below the rebuilt one, which shifts their values wherever only one side is rebuilt. With 1 H, 1 H lies under the surface, and no way there was calculated. So that state's energy isn't that of binding on top.", "r²SCAN+rVV10": 2.27, "HSE06-D3(BJ)": 1.77, "rev-vdW-DF2": 1.41, "RPBE": -0.48, "ωB97M-V": 2.21}, {"member": "2", "note": "[Hf with 2 H] → [vacancy] + HfH₂F₂. It starts from a rebuilt surface, 0.09 eV below the prepared one in r²SCAN+rVV10, in which the Hf atom has 6 F as neighbours. HSE06-D3(BJ), rev-vdW-DF2 and above all RPBE put the prepared surface below the rebuilt one, which shifts their values wherever only one side is rebuilt. With 2 H, a form with a ligand on a neighbouring atom may lie lower. With 2 H, the Hf atom has moved 2.8 Å from its place in the rebuilt surface.", "r²SCAN+rVV10": 2.57, "HSE06-D3(BJ)": 2.23, "rev-vdW-DF2": 1.9, "RPBE": 0.4, "ωB97M-V": 2.42}, {"member": "3", "note": "[Hf with 3 H] → [vacancy] + HfH₃F. It starts from a rebuilt surface, 0.09 eV below the prepared one in r²SCAN+rVV10, in which the Hf atom has 6 F as neighbours. HSE06-D3(BJ), rev-vdW-DF2 and above all RPBE put the prepared surface below the rebuilt one, which shifts their values wherever only one side is rebuilt. With 3 H, a form with a ligand on a neighbouring atom may lie lower. With 3 H, 1 H lies under the surface, and no way there was calculated. So that state's energy isn't that of binding on top. With 3 H, the Hf atom has moved 2.8 Å from its place in the rebuilt surface.", "r²SCAN+rVV10": 3.26, "HSE06-D3(BJ)": 3.08, "RPBE": 1.53, "ωB97M-V": 3.07}, {"member": "4", "note": "[Hf with 4 H] → [vacancy] + HfH₄. It starts from a rebuilt surface, 0.09 eV below the prepared one in r²SCAN+rVV10, in which the Hf atom has 6 F as neighbours. HSE06-D3(BJ), rev-vdW-DF2 and above all RPBE put the prepared surface below the rebuilt one, which shifts their values wherever only one side is rebuilt. With 4 H, a form with a ligand on a neighbouring atom may lie lower. With 4 H, 1 H lies under the surface, and no way there was calculated. So that state's energy isn't that of binding on top. With 4 H, the Hf atom has moved 2.8 Å from its place in the rebuilt surface.", "r²SCAN+rVV10": 3.96, "HSE06-D3(BJ)": 3.87, "rev-vdW-DF2": 3.6, "RPBE": 2.51, "ωB97M-V": 3.71}]}, {"quantity": "the energy of the whole removal from this site, in eV", "methods_and_checks": ["A model of a step in thermal atomic layer etching. Materials and reagents are varied systematically, so this pair needn't be a known or workable etch. Each value is the energy of its equation's right side less the left, so a large positive one is a very unfavourable step. What isn't in square brackets is a gas. Each gas is the one written molecule, though some would condense or form dimers, as those of Al and Ga do strongly. Plane-wave PAW DFT, with no zero-point terms. Learned potentials proposed the structures, r²SCAN+rVV10 converged them, and any other method is a single point on those. RPBE has no dispersion term, so can put a state that dispersion binds, as it does a large adsorbed molecule, far too high. This sort missed our check against the temperatures at which chlorosilanes and TiCl₄ begin to etch fluoride powders, which tests only an order. Over 17 cases, the energy of an atom's whole removal from one flat face in r²SCAN+rVV10 put 28 of 38 like pairs (74%) in the measured order, where the mark was 75% and chance gives 50%. Those cases rest on seven slabs, and no other ligand or sort of surface was tested. With two or more ligands on the atom, one search alone can miss a far lower form. "], "members": [{"member": "1", "note": "[surface] + H₂ → [vacancy] + HfHF₃ + HF. It starts from a rebuilt surface, 0.09 eV below the prepared one in r²SCAN+rVV10, in which the Hf atom has 6 F as neighbours. HSE06-D3(BJ), rev-vdW-DF2 and above all RPBE put the prepared surface below the rebuilt one, which shifts their values wherever only one side is rebuilt.", "r²SCAN+rVV10": 4.37, "HSE06-D3(BJ)": 3.56, "rev-vdW-DF2": 3.35, "ωB97M-V": 4.27}, {"member": "2", "note": "[surface] + 2 H₂ → [vacancy] + HfH₂F₂ + 2 HF. It starts from a rebuilt surface, 0.09 eV below the prepared one in r²SCAN+rVV10, in which the Hf atom has 6 F as neighbours. HSE06-D3(BJ), rev-vdW-DF2 and above all RPBE put the prepared surface below the rebuilt one, which shifts their values wherever only one side is rebuilt.", "r²SCAN+rVV10": 6.72, "HSE06-D3(BJ)": 5.71, "rev-vdW-DF2": 5.64, "ωB97M-V": 6.46}, {"member": "3", "note": "[surface] + 3 H₂ → [vacancy] + HfH₃F + 3 HF. It starts from a rebuilt surface, 0.09 eV below the prepared one in r²SCAN+rVV10, in which the Hf atom has 6 F as neighbours. HSE06-D3(BJ), rev-vdW-DF2 and above all RPBE put the prepared surface below the rebuilt one, which shifts their values wherever only one side is rebuilt.", "r²SCAN+rVV10": 9.21, "HSE06-D3(BJ)": 8.0, "rev-vdW-DF2": 8.09, "ωB97M-V": 8.8}, {"member": "4", "note": "[surface] + 4 H₂ → [vacancy] + HfH₄ + 4 HF. It starts from a rebuilt surface, 0.09 eV below the prepared one in r²SCAN+rVV10, in which the Hf atom has 6 F as neighbours. HSE06-D3(BJ), rev-vdW-DF2 and above all RPBE put the prepared surface below the rebuilt one, which shifts their values wherever only one side is rebuilt.", "r²SCAN+rVV10": 11.84, "HSE06-D3(BJ)": 10.42, "rev-vdW-DF2": 10.68, "RPBE": 8.15, "ωB97M-V": 11.28}]}, {"quantity": "the energy of the whole removal from the bulk crystal, in eV", "methods_and_checks": ["A model of a step in thermal atomic layer etching. Materials and reagents are varied systematically, so this pair needn't be a known or workable etch. Each value is the energy of its equation's right side less the left, so a large positive one is a very unfavourable step. What isn't in square brackets is a gas. Each gas is the one written molecule, though some would condense or form dimers, as those of Al and Ga do strongly. Plane-wave PAW DFT, with no zero-point terms. Learned potentials proposed the structures, r²SCAN+rVV10 converged them, and any other method is a single point on those. RPBE has no dispersion term, so can put a state that dispersion binds, as it does a large adsorbed molecule, far too high. This sort missed our check against the temperatures at which chlorosilanes and TiCl₄ begin to etch fluoride powders, which tests only an order. Over 17 cases, the energy of an atom's whole removal from one flat face in r²SCAN+rVV10 put 28 of 38 like pairs (74%) in the measured order, where the mark was 75% and chance gives 50%. Those cases rest on seven slabs, and no other ligand or sort of surface was tested. With two or more ligands on the atom, one search alone can miss a far lower form. "], "members": [{"member": "1", "note": "[Hf's share of the crystal] + H₂ → HfHF₃ + HF.", "r²SCAN+rVV10": 4.88, "HSE06-D3(BJ)": 4.34, "rev-vdW-DF2": 4.06, "RPBE": 2.47, "ωB97M-V": 4.77}, {"member": "2", "note": "[Hf's share of the crystal] + 2 H₂ → HfH₂F₂ + 2 HF.", "r²SCAN+rVV10": 7.23, "HSE06-D3(BJ)": 6.48, "rev-vdW-DF2": 6.35, "RPBE": 4.65, "ωB97M-V": 6.97}, {"member": "3", "note": "[Hf's share of the crystal] + 3 H₂ → HfH₃F + 3 HF.", "r²SCAN+rVV10": 9.72, "HSE06-D3(BJ)": 8.77, "rev-vdW-DF2": 8.8, "RPBE": 6.97, "ωB97M-V": 9.31}, {"member": "4", "note": "[Hf's share of the crystal] + 4 H₂ → HfH₄ + 4 HF.", "r²SCAN+rVV10": 12.35, "HSE06-D3(BJ)": 11.19, "rev-vdW-DF2": 11.39, "RPBE": 9.42, "ωB97M-V": 11.78}], "agreement": {"margin": 0.03, "all methods but RPBE": {"on_each_member's_sign": {"agree": 4, "disagree": 0}, "on_each_pair's_order": {"agree": 6, "disagree": 0}}, "all methods": {"on_each_member's_sign": {"agree": 4, "disagree": 0}, "on_each_pair's_order": {"agree": 6, "disagree": 0}}, "HSE06-D3(BJ) against r²SCAN+rVV10": {"on_each_member's_sign": {"agree": 4, "disagree": 0}, "on_each_pair's_order": {"agree": 6, "disagree": 0}, "mean_difference": -0.85, "mean_absolute_difference_as_percent_of_the_mean_size": 9.9, "mean_absolute_difference_in_changes_between_members_as_percent_of_their_mean_size": 8.3}, "rev-vdW-DF2 against r²SCAN+rVV10": {"on_each_member's_sign": {"agree": 4, "disagree": 0}, "on_each_pair's_order": {"agree": 6, "disagree": 0}, "mean_difference": -0.895, "mean_absolute_difference_as_percent_of_the_mean_size": 10.5, "mean_absolute_difference_in_changes_between_members_as_percent_of_their_mean_size": 1.8}, "ωB97M-V against r²SCAN+rVV10": {"on_each_member's_sign": {"agree": 4, "disagree": 0}, "on_each_pair's_order": {"agree": 6, "disagree": 0}, "mean_difference": -0.338, "mean_absolute_difference_as_percent_of_the_mean_size": 3.9, "mean_absolute_difference_in_changes_between_members_as_percent_of_their_mean_size": 6.1}, "RPBE against r²SCAN+rVV10": {"on_each_member's_sign": {"agree": 4, "disagree": 0}, "on_each_pair's_order": {"agree": 6, "disagree": 0}, "mean_difference": -2.67, "mean_absolute_difference_as_percent_of_the_mean_size": 31.2, "mean_absolute_difference_in_changes_between_members_as_percent_of_their_mean_size": 6.9}}}, {"quantity": "the energy to take up the last ligand from another reagent, in eV", "methods_and_checks": ["A model of a step in thermal atomic layer etching. Materials and reagents are varied systematically, so this pair needn't be a known or workable etch. Each value is the energy of its equation's right side less the left, so a large positive one is a very unfavourable step. What isn't in square brackets is a gas. Each gas is the one written molecule, though some would condense or form dimers, as those of Al and Ga do strongly. Plane-wave PAW DFT, with no zero-point terms. Learned potentials proposed the structures, r²SCAN+rVV10 converged them, and any other method is a single point on those. RPBE has no dispersion term, so can put a state that dispersion binds, as it does a large adsorbed molecule, far too high. This sort missed our check against the temperatures at which chlorosilanes and TiCl₄ begin to etch fluoride powders, which tests only an order. Over 17 cases, the energy of an atom's whole removal from one flat face in r²SCAN+rVV10 put 28 of 38 like pairs (74%) in the measured order, where the mark was 75% and chance gives 50%. Those cases rest on seven slabs, and no other ligand or sort of surface was tested. With two or more ligands on the atom, one search alone can miss a far lower form. "], "members": [{"member": "1", "note": "[surface] + SiH₄ → [Hf with 1 H] + SiH₃F. It starts from a rebuilt surface, 0.09 eV below the prepared one in r²SCAN+rVV10, in which the Hf atom has 6 F as neighbours. HSE06-D3(BJ), rev-vdW-DF2 and above all RPBE put the prepared surface below the rebuilt one, which shifts their values wherever only one side is rebuilt. With 1 H, 1 H lies under the surface, and no way there was calculated. So that state's energy isn't that of binding on top.", "r²SCAN+rVV10": 0.95, "ωB97M-V": 0.95}, {"member": "2", "note": "[Hf with 1 H] + SiH₄ → [Hf with 2 H] + SiH₃F. It starts from a rebuilt surface, 0.09 eV below the prepared one in r²SCAN+rVV10, in which the Hf atom has 6 F as neighbours. HSE06-D3(BJ), rev-vdW-DF2 and above all RPBE put the prepared surface below the rebuilt one, which shifts their values wherever only one side is rebuilt. With 1 H, 1 H lies under the surface, and no way there was calculated. So that state's energy isn't that of binding on top. With 2 H, a form with a ligand on a neighbouring atom may lie lower. With 2 H, the Hf atom has moved 2.8 Å from its place in the rebuilt surface.", "r²SCAN+rVV10": 0.89, "HSE06-D3(BJ)": 0.69, "rev-vdW-DF2": 0.7, "RPBE": 0.33, "ωB97M-V": 0.88}, {"member": "3", "note": "[Hf with 2 H] + SiH₄ → [Hf with 3 H] + SiH₃F. It starts from a rebuilt surface, 0.09 eV below the prepared one in r²SCAN+rVV10, in which the Hf atom has 6 F as neighbours. HSE06-D3(BJ), rev-vdW-DF2 and above all RPBE put the prepared surface below the rebuilt one, which shifts their values wherever only one side is rebuilt. With 2 H, a form with a ligand on a neighbouring atom may lie lower. With 2 H, the Hf atom has moved 2.8 Å from its place in the rebuilt surface. With 3 H, a form with a ligand on a neighbouring atom may lie lower. With 3 H, 1 H lies under the surface, and no way there was calculated. So that state's energy isn't that of binding on top. With 3 H, the Hf atom has moved 2.8 Å from its place in the rebuilt surface.", "r²SCAN+rVV10": 0.64, "HSE06-D3(BJ)": 0.44, "rev-vdW-DF2": 0.47, "RPBE": 0.21, "ωB97M-V": 0.59}, {"member": "4", "note": "[Hf with 3 H] + SiH₄ → [Hf with 4 H] + SiH₃F. It starts from a rebuilt surface, 0.09 eV below the prepared one in r²SCAN+rVV10, in which the Hf atom has 6 F as neighbours. HSE06-D3(BJ), rev-vdW-DF2 and above all RPBE put the prepared surface below the rebuilt one, which shifts their values wherever only one side is rebuilt. With 3 H, a form with a ligand on a neighbouring atom may lie lower. With 3 H, 1 H lies under the surface, and no way there was calculated. So that state's energy isn't that of binding on top. With 3 H, the Hf atom has moved 2.8 Å from its place in the rebuilt surface. With 4 H, a form with a ligand on a neighbouring atom may lie lower. With 4 H, 1 H lies under the surface, and no way there was calculated. So that state's energy isn't that of binding on top. With 4 H, the Hf atom has moved 2.8 Å from its place in the rebuilt surface.", "r²SCAN+rVV10": 0.78, "HSE06-D3(BJ)": 0.63, "rev-vdW-DF2": 0.66, "RPBE": 0.5, "ωB97M-V": 0.74}]}, {"quantity": "the energy of the whole removal from this site by that reagent, in eV", "methods_and_checks": ["A model of a step in thermal atomic layer etching. Materials and reagents are varied systematically, so this pair needn't be a known or workable etch. Each value is the energy of its equation's right side less the left, so a large positive one is a very unfavourable step. What isn't in square brackets is a gas. Each gas is the one written molecule, though some would condense or form dimers, as those of Al and Ga do strongly. Plane-wave PAW DFT, with no zero-point terms. Learned potentials proposed the structures, r²SCAN+rVV10 converged them, and any other method is a single point on those. RPBE has no dispersion term, so can put a state that dispersion binds, as it does a large adsorbed molecule, far too high. This sort missed our check against the temperatures at which chlorosilanes and TiCl₄ begin to etch fluoride powders, which tests only an order. Over 17 cases, the energy of an atom's whole removal from one flat face in r²SCAN+rVV10 put 28 of 38 like pairs (74%) in the measured order, where the mark was 75% and chance gives 50%. Those cases rest on seven slabs, and no other ligand or sort of surface was tested. With two or more ligands on the atom, one search alone can miss a far lower form. "], "members": [{"member": "1", "note": "[surface] + SiH₄ → [vacancy] + HfHF₃ + SiH₃F. It starts from a rebuilt surface, 0.09 eV below the prepared one in r²SCAN+rVV10, in which the Hf atom has 6 F as neighbours. HSE06-D3(BJ), rev-vdW-DF2 and above all RPBE put the prepared surface below the rebuilt one, which shifts their values wherever only one side is rebuilt.", "r²SCAN+rVV10": 3.21, "HSE06-D3(BJ)": 2.56, "rev-vdW-DF2": 2.25, "ωB97M-V": 3.16}, {"member": "2", "note": "[surface] + 2 SiH₄ → [vacancy] + HfH₂F₂ + 2 SiH₃F. It starts from a rebuilt surface, 0.09 eV below the prepared one in r²SCAN+rVV10, in which the Hf atom has 6 F as neighbours. HSE06-D3(BJ), rev-vdW-DF2 and above all RPBE put the prepared surface below the rebuilt one, which shifts their values wherever only one side is rebuilt.", "r²SCAN+rVV10": 4.4, "HSE06-D3(BJ)": 3.71, "rev-vdW-DF2": 3.44, "ωB97M-V": 4.25}, {"member": "3", "note": "[surface] + 3 SiH₄ → [vacancy] + HfH₃F + 3 SiH₃F. It starts from a rebuilt surface, 0.09 eV below the prepared one in r²SCAN+rVV10, in which the Hf atom has 6 F as neighbours. HSE06-D3(BJ), rev-vdW-DF2 and above all RPBE put the prepared surface below the rebuilt one, which shifts their values wherever only one side is rebuilt.", "r²SCAN+rVV10": 5.74, "HSE06-D3(BJ)": 5.0, "rev-vdW-DF2": 4.79, "ωB97M-V": 5.49}, {"member": "4", "note": "[surface] + 4 SiH₄ → [vacancy] + HfH₄ + 4 SiH₃F. It starts from a rebuilt surface, 0.09 eV below the prepared one in r²SCAN+rVV10, in which the Hf atom has 6 F as neighbours. HSE06-D3(BJ), rev-vdW-DF2 and above all RPBE put the prepared surface below the rebuilt one, which shifts their values wherever only one side is rebuilt.", "r²SCAN+rVV10": 7.21, "HSE06-D3(BJ)": 6.42, "rev-vdW-DF2": 6.28, "ωB97M-V": 6.87}]}]}